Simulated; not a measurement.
{"material": "amorphous SiO₂/largely crystalline HfO₂ with an oxide layer of 75% Pm and 25% Lu", "family": "dipole layers between amorphous silica and largely crystalline hafnia", "design": {"dopant": "Pm", "codopant": "Lu", "share": 25}, "added_cations_1e14_per_cm2": {"Lu": 1.81, "Pm": 5.44}, "method": "Learned potentials made this structure. NEP89 quenched the two films, and PET-MAD relaxed them, and then, with every mass set to 25 u, melted the middle of the stack at 5000 K, held it at 3200 K for 4.5 ps, cooled it to 1400 K in 9 ps and then to 100 K, and relaxed it. r²SCAN in our DFT code at 500 eV (PAW, Γ point, dipole correction) then relaxed it for up to 12 steps, towards 0.12 eV/Å. Atoms tagged 0 stayed where the potentials put them, and those tagged 2 moved as one body. The undoped stacks' and crystalline oxides' values were calculated beforehand in our DFT code, with the same PAW files. A threshold shift is the vacuum step of a blank, which is the same stack with a layer of HfO₂, less this stack's. The learned potential is poor for open 4f shells, so it melted La in place of Pm, and only the DFT relaxation tells the two apart. There Pm is trivalent, with its 4f electrons held in the core, so their levels are left out of the gap.", "check_against_measurements": "This method missed its check: for six elements, differences between mean shifts were 0.32 V off, where 0.25 was allowed and predicting no change gives 0.44. That supports a large change's direction, and not its size. The other quantities are unchecked. No measured shift was compared for Lu. No measured shift was compared for Pm.", "limits": "There is no silicon channel, gate metal or fixed charge, and the layer was put at the interface by hand. The potentials have no explicit long-range electrostatics. PET-MAD's energies favour large dipoles more than r²SCAN's do, so it probably exaggerates differences between layers. The slab's free faces can set its gap. The melt's height is fixed by an assumed volume for each oxide, which the added thickness mostly repeats.", "note": "This is one small glass. Its step scatters from glass to glass by 0.6 to 1.2 V, depending on the layer, so only the mean of many is a prediction. A state's shares are as our DFT code divides it among the atoms, and another division would give other shares.", "caution": "Some of these results are doubtful; see the notes after them.", "zero_of_the_shifts": "The blank only adds HfO₂ to HfO₂, which should shift nothing, yet its vacuum step lies 0.26 ± 0.05 V from that of the stack with no layer, for an unknown cause. So the zero of these shifts is unsure by about that much, and those from the blank were mostly more negative than the measured ones.", "threshold_shift_of_all_cells_V": {"mean": -0.465, "standard_error": 0.071, "cells": 128, "mean_from_the_stack_with_no_layer": -0.201}, "r2SCAN": {"vacuum_step_hafnia_less_silica_eV": -1.275, "slab_gap_eV": 4.318, "highest_filled_state_shares": {"Si": 0.0, "O": 0.96, "Hf": 0.04, "Pm": 0.0, "Lu": 0.0}, "lowest_empty_state_shares": {"Si": 0.0, "O": 0.39, "Hf": 0.6, "Pm": 0.01, "Lu": 0.0}, "threshold_shift_V": -0.419, "largest_force_left_eV_per_angstrom": 0.077, "dopants": {"Lu": {"effective_coordination_number": 5.92, "oxygen_bond_angstrom": 2.24, "share_of_its_oxygens_on_Si": 0.23, "share_of_its_oxygens_on_Hf": 0.62}, "Pm": {"effective_coordination_number": 4.72, "oxygen_bond_angstrom": 2.357, "share_of_its_oxygens_on_Si": 0.43, "share_of_its_oxygens_on_Hf": 0.48}}, "Si_O_Si_bridges": 43, "oxygens_on_one_Si": 10, "O_O_bonds": 0}, "structure_from_the_learned_potentials": {"cell_angstrom": [10.5, 10.5, 30.0], "elements": "Si O O O O O Si O O O O O Si Si O Si O O O Si O O O Si O Si Si Si O O Si Si O Si Si Si O O O Si Si O Si O O Si O O O O O Si O Si O O O O Si O Si O Si O O O O O O O O O O O O O O O Hf Hf O O O O O Hf Hf Hf Hf O O O O O O O Hf O Hf Hf O Hf O Hf Hf O O O O O Hf O O O O O O Hf O O O Hf O O Hf Hf O Hf O O Hf O Hf Hf O Hf O O O O O O Hf Hf Pm O O O Lu O O Pm O O O Pm Pm Pm O O Pm O O Lu", "tags": "11011111001111111000010010000111011000100000100000101010101000101110011111122212122121211121221121222221222111211212211212111112221221221112221111111111111111111111", "positions_angstrom": [[9.922, 3.151, 11.642], [2.388, 5.83, 13.184], [5.498, 1.942, 8.058], [7.361, 6.404, 11.7], [10.144, 2.002, 10.503], [3.623, 7.254, 10.522], [2.427, 6.524, 9.722], [1.962, 1.783, 14.16], [8.62, 5.064, 6.958], [3.021, 6.167, 8.265], [3.71, 0.809, 12.534], [8.975, 4.34, 11.155], [4.84, 8.272, 10.751], [9.0, 3.166, 14.351], [5.38, 7.891, 12.267], [7.28, 5.483, 14.766], [1.267, 9.743, 19.141], [2.45, 4.68, 6.056], [6.457, 4.384, 8.287], [3.416, 8.642, 6.519], [3.221, 0.674, 7.698], [8.406, 6.011, 9.36], [1.993, 8.897, 7.315], [6.089, 3.212, 7.236], [0.111, 7.248, 16.494], [8.752, 9.887, 7.58], [2.376, 6.126, 6.75], [6.188, 8.374, 8.07], [5.011, 3.895, 6.232], [3.606, 1.61, 10.129], [2.134, 4.662, 12.141], [3.128, 0.342, 11.061], [9.232, 0.253, 6.281], [8.744, 5.946, 10.943], [1.412, 2.692, 15.43], [0.744, 7.982, 7.842], [3.233, 3.182, 8.051], [9.786, 8.64, 7.753], [1.153, 7.523, 9.386], [7.53, 5.58, 8.074], [8.826, 3.444, 6.86], [0.48, 1.343, 7.898], [0.002, 1.269, 6.339], [3.533, 9.895, 5.489], [2.101, 5.204, 10.59], [3.462, 3.5, 6.452], [7.404, 2.807, 6.388], [4.726, 8.61, 7.453], [8.807, 0.345, 8.9], [3.287, 2.171, 5.545], [7.988, 2.343, 15.268], [3.953, 1.818, 8.6], [2.555, 3.766, 15.765], [2.821, 0.724, 6.092], [3.248, 3.473, 12.452], [9.991, 2.781, 5.932], [4.237, 9.734, 10.686], [9.069, 2.975, 8.402], [6.998, 7.647, 12.665], [6.768, 6.92, 7.652], [9.789, 1.638, 8.959], [0.836, 6.633, 6.912], [3.401, 2.149, 13.35], [7.237, 9.408, 7.406], [1.617, 10.408, 11.04], [4.616, 2.263, 14.409], [0.766, 3.783, 12.251], [3.229, 7.18, 5.838], [1.272, 0.677, 5.578], [9.874, 6.928, 11.496], [8.389, 4.617, 13.942], [6.063, 8.306, 9.691], [3.074, 5.321, 20.711], [0.381, 4.338, 19.584], [3.475, 1.993, 20.841], [10.109, 5.398, 24.462], [2.052, 5.404, 24.501], [7.62, 3.656, 22.693], [4.652, 2.1, 19.042], [0.904, 0.148, 24.082], [5.789, 4.867, 14.703], [10.146, 3.648, 22.504], [2.053, 8.897, 24.501], [8.814, 8.887, 20.837], [4.854, 5.41, 24.443], [2.493, 0.153, 20.348], [3.484, 8.903, 22.967], [2.005, 3.589, 20.436], [6.921, 5.935, 18.048], [8.774, 5.376, 20.902], [4.855, 1.909, 24.445], [3.406, 8.961, 20.939], [10.146, 7.15, 22.505], [4.895, 7.155, 22.484], [5.32, 2.398, 17.119], [8.749, 0.124, 18.542], [8.737, 5.406, 22.989], [7.068, 0.013, 16.28], [8.736, 1.906, 22.989], [0.904, 7.15, 24.083], [7.622, 7.158, 22.693], [6.145, 0.158, 24.076], [4.854, 8.907, 24.441], [5.016, 7.86, 20.398], [0.906, 3.649, 24.084], [2.366, 0.15, 22.683], [4.894, 3.653, 22.488], [9.556, 2.574, 18.102], [8.73, 6.679, 18.581], [5.617, 6.116, 19.644], [6.146, 3.657, 24.076], [8.631, 1.838, 20.855], [2.728, 8.849, 16.22], [7.294, 5.408, 24.506], [6.459, 1.386, 19.31], [2.368, 3.653, 22.686], [10.109, 8.906, 24.461], [1.527, 8.125, 17.72], [2.22, 6.092, 17.423], [2.056, 1.899, 24.501], [3.224, 3.603, 18.778], [6.146, 7.157, 24.073], [7.926, 5.514, 16.253], [0.199, 9.704, 16.954], [9.643, 7.117, 20.324], [4.59, 3.762, 15.862], [3.794, 7.768, 18.718], [3.486, 1.902, 22.969], [7.297, 1.909, 24.511], [7.618, 0.159, 22.695], [8.994, 3.573, 19.934], [7.294, 8.909, 24.507], [3.484, 5.405, 22.969], [7.736, 0.047, 20.249], [2.366, 7.153, 22.682], [8.736, 8.908, 22.987], [1.858, 8.91, 13.481], [3.734, 0.429, 18.746], [7.498, 3.992, 18.69], [4.893, 0.156, 22.488], [10.114, 1.9, 24.457], [10.144, 0.146, 22.502], [3.662, 5.692, 18.706], [0.162, 0.822, 18.24], [0.022, 5.215, 17.276], [5.089, 9.391, 14.756], [10.471, 3.438, 15.137], [0.782, 7.136, 19.358], [1.244, 10.132, 15.107], [1.189, 1.557, 16.553], [5.021, 5.166, 17.28], [5.043, 9.39, 17.094], [1.115, 1.697, 19.889], [9.246, 2.374, 12.937], [7.196, 7.035, 14.203], [10.442, 9.069, 12.115], [8.694, 8.594, 16.219], [6.545, 0.332, 14.057], [6.56, 7.731, 17.204], [9.834, 9.686, 14.354], [3.474, 7.641, 14.129], [6.233, 9.233, 19.882], [7.694, 9.083, 12.635], [7.565, 1.882, 17.379]]}, "structure_after_r2SCAN": {"cell_angstrom": [10.5, 10.5, 30.0], "elements": "Si O O O O O Si O O O O O Si Si O Si O O O Si O O O Si O Si Si Si O O Si Si O Si Si Si O O O Si Si O Si O O Si O O O O O Si O Si O O O O Si O Si O Si O O O O O O O O O O O O O O O Hf Hf O O O O O Hf Hf Hf Hf O O O O O O O Hf O Hf Hf O Hf O Hf Hf O O O O O Hf O O O O O O Hf O O O Hf O O Hf Hf O Hf O O Hf O Hf Hf O Hf O O O O O O Hf Hf Pm O O O Lu O O Pm O O O Pm Pm Pm O O Pm O O Lu", "tags": "11011111001111111000010010000111011000100000100000101010101000101110011111122212122121211121221121222221222111211212211212111112221221221112221111111111111111111111", "positions_angstrom": [[9.947, 3.211, 11.635], [2.508, 5.841, 13.176], [5.498, 1.942, 8.058], [7.331, 6.468, 11.674], [10.151, 2.059, 10.49], [3.642, 7.194, 10.5], [2.414, 6.508, 9.718], [1.884, 1.795, 14.127], [8.62, 5.064, 6.958], [3.021, 6.167, 8.265], [3.525, 0.742, 12.489], [8.995, 4.406, 11.162], [4.798, 8.269, 10.727], [8.992, 3.198, 14.318], [5.314, 7.896, 12.256], [7.299, 5.514, 14.683], [1.247, 9.797, 18.987], [2.45, 4.68, 6.056], [6.457, 4.384, 8.287], [3.416, 8.642, 6.519], [3.221, 0.674, 7.698], [8.402, 6.035, 9.353], [1.993, 8.897, 7.315], [6.089, 3.212, 7.236], [-0.032, 7.3, 16.396], [8.752, 9.887, 7.58], [2.376, 6.126, 6.75], [6.188, 8.374, 8.07], [5.011, 3.895, 6.232], [3.552, 1.571, 10.112], [2.171, 4.679, 12.148], [2.98, 0.302, 10.999], [9.232, 0.253, 6.281], [8.728, 6.006, 10.94], [1.382, 2.724, 15.405], [0.744, 7.982, 7.842], [3.233, 3.182, 8.051], [9.786, 8.64, 7.753], [1.149, 7.508, 9.378], [7.53, 5.58, 8.074], [8.826, 3.444, 6.86], [0.48, 1.343, 7.898], [0.002, 1.269, 6.339], [3.533, 9.895, 5.489], [2.09, 5.197, 10.591], [3.462, 3.5, 6.452], [7.404, 2.807, 6.388], [4.726, 8.61, 7.453], [8.807, 0.345, 8.9], [3.287, 2.171, 5.545], [7.942, 2.358, 15.186], [3.953, 1.818, 8.6], [2.571, 3.759, 15.68], [2.821, 0.724, 6.092], [3.243, 3.442, 12.425], [9.991, 2.781, 5.932], [4.092, 9.681, 10.653], [9.069, 2.975, 8.402], [6.94, 7.703, 12.642], [6.768, 6.92, 7.652], [9.789, 1.638, 8.959], [0.836, 6.633, 6.912], [3.331, 2.099, 13.303], [7.237, 9.408, 7.406], [1.462, 10.382, 10.943], [4.596, 2.169, 14.323], [0.772, 3.85, 12.284], [3.229, 7.18, 5.838], [1.272, 0.677, 5.578], [9.829, 7.028, 11.478], [8.428, 4.659, 13.884], [6.044, 8.355, 9.693], [2.981, 5.366, 20.578], [0.294, 4.39, 19.456], [3.414, 2.032, 20.711], [10.031, 5.443, 24.345], [1.974, 5.448, 24.384], [7.542, 3.7, 22.576], [4.577, 2.14, 18.912], [0.826, 0.193, 23.965], [5.833, 4.852, 14.563], [10.069, 3.692, 22.388], [1.976, 8.942, 24.384], [8.714, 8.936, 20.732], [4.776, 5.454, 24.326], [2.458, 0.189, 20.199], [3.407, 8.947, 22.85], [1.918, 3.631, 20.314], [6.814, 5.97, 17.934], [8.696, 5.414, 20.796], [4.778, 1.954, 24.328], [3.312, 8.99, 20.817], [10.068, 7.194, 22.388], [4.817, 7.199, 22.367], [5.295, 2.479, 17.016], [8.644, 0.168, 18.466], [8.659, 5.45, 22.872], [6.945, 0.023, 16.236], [8.659, 1.95, 22.872], [0.827, 7.195, 23.966], [7.544, 7.202, 22.576], [6.067, 0.202, 23.96], [4.776, 8.952, 24.324], [4.896, 7.88, 20.257], [0.828, 3.694, 23.967], [2.288, 0.194, 22.566], [4.816, 3.698, 22.371], [9.472, 2.618, 18.01], [8.631, 6.716, 18.478], [5.503, 6.142, 19.51], [6.069, 3.701, 23.959], [8.546, 1.876, 20.75], [2.638, 8.836, 16.071], [7.216, 5.452, 24.389], [6.368, 1.446, 19.245], [2.291, 3.698, 22.569], [10.032, 8.95, 24.344], [1.417, 8.135, 17.598], [2.029, 6.074, 17.363], [1.978, 1.944, 24.384], [3.13, 3.631, 18.665], [6.069, 7.202, 23.956], [7.901, 5.523, 16.188], [0.058, 9.739, 16.888], [9.534, 7.168, 20.222], [4.594, 3.783, 15.7], [3.696, 7.798, 18.549], [3.408, 1.947, 22.852], [7.219, 1.954, 24.394], [7.541, 0.204, 22.578], [8.906, 3.611, 19.836], [7.216, 8.953, 24.39], [3.407, 5.449, 22.852], [7.618, 0.088, 20.16], [2.288, 7.197, 22.565], [8.659, 8.953, 22.87], [1.665, 8.95, 13.383], [3.722, 0.44, 18.595], [7.423, 4.047, 18.595], [4.815, 0.2, 22.371], [10.036, 1.944, 24.34], [10.067, 0.19, 22.385], [3.55, 5.704, 18.55], [0.067, 0.865, 18.17], [-0.168, 5.297, 17.242], [5.01, 9.365, 14.679], [10.433, 3.484, 15.161], [0.665, 7.227, 19.264], [1.092, 10.158, 15.041], [1.145, 1.578, 16.519], [4.918, 5.218, 17.114], [4.939, 9.355, 16.962], [1.038, 1.724, 19.811], [9.285, 2.407, 12.919], [7.217, 7.086, 14.167], [10.3, 9.119, 12.121], [8.601, 8.64, 16.186], [6.482, 0.341, 14.076], [6.487, 7.763, 17.089], [9.667, 9.703, 14.318], [3.363, 7.8, 13.985], [6.129, 9.246, 19.77], [7.568, 9.173, 12.596], [7.492, 1.892, 17.299]]}, "notes_on_the_results": {"known_limit": "Where our DFT code holds a lanthanide's 4f shell in the core, it uses pslibrary's PAW files with an added f projector. That projector was set by agreement with VASP, so a repeat in VASP isn't wholly independent. "}, "run_times": ["melt and quench of 2 cells with the learned potential PET-MAD, 64 runs (164 atoms): 3,929 to 6,379 s each on 4 vCPUs (AMD EPYC).", "r²SCAN relaxation in our DFT code, 128 runs (164 atoms): 197 to 1,053 s each on 16 vCPUs (AMD EPYC, Intel Xeon).", "HSE06 single point in our DFT code, 4 runs (164 atoms): 778 to 956 s each on 16 vCPUs (AMD EPYC, Intel Xeon)."]}